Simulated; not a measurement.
{"property": "hyperfine couplings of a paramagnetic defect, as ESR and ENDOR would see them", "host": "4H-SiC", "formula": "SiC", "defect": "B on a site of C next to P on a site of Si", "symbol": "B_C–P_Si", "charge": 1, "spin_S": "1/2", "lies_on": "the quasi-cubic site of C and the quasi-cubic site of Si", "method": "Every coupling is calculated by DFT, and not measured, in the plane-wave PAW program VASP 6.6.1 (a patched build), with the tensors as in Szász, Hornos, Marsman and Gali (Phys. Rev. B 88, 075202). Each is under its method's name: the screened hybrid HSE06; DD-PBE0, an unscreened hybrid with a share of 1/ε∞ = 0.151 of exact exchange (with ε∞ from r²SCAN in our DFT code); the meta-GGA r²SCAN; or the GGA PBEsol. With less exact exchange a trapped carrier tends to spread further. The cell has 160 sites, on r²SCAN's lattice from our DFT code, with the Γ point alone, a cutoff of 400 eV and the PAW files B, C, P_GW and Si_GW. The starting structure and the spin came from an earlier search over sites, shapes and spins, in r²SCAN and HSE06 in our DFT code. HSE06 relaxed it at that spin, aiming at forces under 0.05 eV/Å. Each method was then made self-consistent at that one structure and spin, from HSE06's orbitals. To show the one k-point's error, which is probably smaller in the hybrids, PBEsol was also run on a 2×2×2 Monkhorst–Pack mesh. The contact term includes VASP's perturbative term for the core's polarisation at B and C, which VASP finds with a GGA's potential in every method. It leaves out the frozen core's polarisation at P and Si. The calculation is scalar-relativistic, with no spin–orbit coupling, and so has no g shift and no orbital term. It has no vibrations either. Nuclear spins, moments and abundances are from EasySpin's table, after Stone (IAEA INDC(NDS)-0658 and 0650).", "lab_check": "For nuclei other than transition-metal guests' own, the method passed its check against 73 measured couplings of 45 centres: HSE06's median error in a coupling's size was 7%, with 65 within 30%. DD-PBE0's was 7%, r²SCAN's 10% and PBEsol's 19%. HSE06's median error in 16 measured quadrupole couplings' sizes was 8%, and 58 of 71 centres had the point group of their source's model. Signs weren't checked, and many of the measured values were read from abstracts or from others' tables. Another 8 measured centres have no finished calculation.", "known_error": "In tests in HSE06 on a few centres, the largest coupling of the atom with the most spin changed by up to 7% in a cell twice as large (5 centres, in SiC, AlN, Si₃N₄ and HfO₂), by up to 3% with a higher cutoff and finer grids (9 centres), and by under 1% when relaxed further (10). In the first two of those tests, weaker couplings changed by up to 11% and 6%. All of those were at the Γ point. For five more centres in smaller cells of InGaZnO₄, In₂O₃ and ZnO, three of them at a mean-value point, the higher cutoff and finer grids changed none by over 4%. In narrower gaps the spin reaches further, and the errors are larger: for Se⁺ in Si, in PBEsol, 512 sites on a mesh changed the nearest Si's coupling by about 20%, and a weaker one by over a factor of two. Each PAW file was tested on a few small radicals or free ions, against all-electron X2C in PySCF in the same functional, with the coupling's operator by our own code. Each isotope below has VASP's error in a for the worst test with s-like spin, and for the worst with pure p or d spin, whose a comes from polarisation alone, where there was such a test. Those errors are percentages of the all-electron HSE06 value, and a positive one lies on the side away from zero. With p or d spin, much of r²SCAN's and PBEsol's difference from HSE06 in a is this error in the core's treatment, so b and the atoms' spins compare the functionals more fairly. The field gradients weren't tested in that way. Quadrupole couplings of B, Zn, Ga, Ge and In may be somewhat off. Searching 61 defects again, with three times the random moves, found a lower state at 7 of their 183 stable charges (4%).", "definitions": "Couplings are for H = S·A·I, with the state's whole spin S, and include the sign of the isotope's magnetic moment. The isotropic part a is the contact term. The axial part b is half of the dipolar principal value of largest size, so an axial tensor has a + 2b along its axis and a − b across it. At g = 2, 28.0 MHz splits a line by 1 mT. Vzz is the electric field gradient's principal value of largest size, and η is |Vxx − Vyy|/|Vzz|. In the methods other than HSE06, b and Vzz are from the principal values whose axes lie nearest to HSE06's. An atom's spin is the net spin, in electrons, of all the space that is nearer to it than to any other atom, so a vacancy's is shared among its neighbours. The parts by angular momentum are those within its PAW sphere, which misses much of a diffuse orbital and can take in some of a neighbour's. Places are in Å from the defect's middle. They and the axes are in the Cartesian frame of the primitive cell below. A small v is a vacancy.", "structure_in_HSE06": {"in_words": "One B lies on a 4-fold site of C, with 1 P at 1.87 Å and 3 Si at 1.95 to 2.02 Å. One P lies on a 4-fold site of Si, with 3 C at 1.82 Å and 1 B at 1.87 Å. Those two atoms are 1.87 Å apart.", "atoms_as_element_x_y_z_spin": ["B -0.01 -0.01 0.93 0.31", "P 0.01 0.01 -0.93 0.00", "C 0.01 -1.71 -1.51 0.02", "C -1.48 0.88 -1.51 0.01", "C 1.51 0.88 -1.51 0.00", "Si -1.59 -0.90 1.66 0.00", "Si 1.63 -0.87 1.68 0.06", "Si 0.05 1.86 1.69 0.07"]}, "spin_on_all_atoms_by_element": {"HSE06": {"B": 0.31, "C": 0.51, "P": 0.01, "Si": 0.17}, "DD-PBE0": {"B": 0.28, "C": 0.55, "P": 0.01, "Si": 0.17}, "r²SCAN": {"B": 0.27, "C": 0.59, "P": 0.0, "Si": 0.14}, "PBEsol": {"B": 0.21, "C": 0.62, "P": 0.01, "Si": 0.16}, "PBEsol on the mesh": {"B": 0.21, "C": 0.6, "P": 0.01, "Si": 0.18}}, "isotopes": {"¹¹B": {"I": "3/2", "γ/2π_MHz/T": 13.663, "Q_barn": 0.04059, "natural_abundance_percent": 80.1, "tests_on_radicals": {"with s-like spin": {"all_electron_a_in_HSE06_MHz": 375, "VASP's_error_percent": {"HSE06": 1, "r²SCAN": 2, "PBEsol": 4}}, "with pure p spin": {"all_electron_a_in_HSE06_MHz": -22.0, "VASP's_error_percent": {"HSE06": 99, "r²SCAN": -81, "PBEsol": 5}}, "VASP's_error_in_b_in_HSE06_percent": 2}}, "³¹P": {"I": "1/2", "γ/2π_MHz/T": 17.251, "natural_abundance_percent": 100.0, "tests_on_radicals": {"with s-like spin": {"all_electron_a_in_HSE06_MHz": 1159, "VASP's_error_percent": {"HSE06": 2, "r²SCAN": -4, "PBEsol": 3}}, "with pure p spin": {"all_electron_a_in_HSE06_MHz": 131, "VASP's_error_percent": {"HSE06": 14, "r²SCAN": -21, "PBEsol": 31}}, "VASP's_error_in_b_in_HSE06_percent": -1}}, "¹³C": {"I": "1/2", "γ/2π_MHz/T": 10.708, "natural_abundance_percent": 1.07, "tests_on_radicals": {"with s-like spin": {"all_electron_a_in_HSE06_MHz": 288, "VASP's_error_percent": {"HSE06": 1, "r²SCAN": 9, "PBEsol": 5}}, "with pure p spin": {"all_electron_a_in_HSE06_MHz": 83.2, "VASP's_error_percent": {"HSE06": 5, "r²SCAN": 40, "PBEsol": 19}}, "VASP's_error_in_b_in_HSE06_percent": 3}}, "²⁹Si": {"I": "1/2", "γ/2π_MHz/T": -8.465, "natural_abundance_percent": 4.6832, "tests_on_radicals": {"with s-like spin": {"all_electron_a_in_HSE06_MHz": -416, "VASP's_error_percent": {"HSE06": 1, "r²SCAN": -5, "PBEsol": 2}}, "with pure p spin": {"all_electron_a_in_HSE06_MHz": -145, "VASP's_error_percent": {"HSE06": 3, "r²SCAN": -15, "PBEsol": 8}}, "VASP's_error_in_b_in_HSE06_percent": -1}}}, "about_the_shells": "No symmetry was imposed on the runs. The approximate point group has those of the crystal's operations that keep the nearby atoms within 0.07 Å (0.2 Å in a flexible network, if its bonds match), and the main spins and their couplings within 15%, in HSE06 or on a mesh if one was run. Spins and tensors are averaged over it, since the supercell and its k-point often have less symmetry than the defect. Where they split like nuclei by more than that, the group found is too low. A shell is the nuclei of one element that lie about as far from the defect's middle and whose principal values match within about 5% of the largest, by symmetry or by chance. Its values are their mean, and its place, neighbours and axis are those of one of them. Only the defect's own atoms, those with the most spin and the most strongly coupled are given, and none that lies nearly as close to the defect's image in the next cell. The values are for one frozen structure, whose spin can be gathered on fewer atoms than ESR finds. A real centre that hops or tunnels between like distortions shows their average, and one on another of the host's sites may differ.", "approximate_point_group": "C1", "shells": [{"nucleus": "¹¹B", "count": 1, "role": "the defect's own and the one with the most spin in HSE06", "place_Å": "-0.01 -0.01 0.93", "neighbours": "1 P at 1.87 Å and 3 Si at 1.95 to 2.02 Å", "spin_on_each_atom": {"HSE06": 0.309, "DD-PBE0": 0.279, "r²SCAN": 0.268, "PBEsol": 0.207, "PBEsol on the mesh": 0.214}, "spin_in_its_sphere_in_HSE06": {"s": 0.01, "p": 0.178}, "isotropic_a_MHz": {"HSE06": 11.0, "DD-PBE0": 9.96, "r²SCAN": 30.4, "PBEsol": 8.12, "PBEsol on the mesh": 8.58}, "core's_part_of_a_in_HSE06_MHz": -29.1, "axial_b_MHz": {"HSE06": 22.1, "DD-PBE0": 20.0, "r²SCAN": 19.7, "PBEsol": 14.4, "PBEsol on the mesh": 14.0}, "principal_values_in_HSE06_MHz": [55.2, -11.3, -10.9], "axis_of_b_in_HSE06": "-0.44 0.90 0.01", "quadrupole_coupling_eQVzz/h_MHz": {"HSE06": 1.54, "DD-PBE0": 1.36, "r²SCAN": 1.23, "PBEsol": 0.91, "PBEsol on the mesh": 0.96}, "η_in_HSE06": 0.77}, {"nucleus": "³¹P", "count": 1, "role": "the defect's own", "place_Å": "0.01 0.01 -0.93", "from_the_nearest_atom_with_the_most_spin_Å": 1.87, "neighbours": "3 C at 1.82 Å and 1 B at 1.87 Å", "spin_on_each_atom": {"HSE06": 0.005, "DD-PBE0": 0.005, "r²SCAN": 0.003, "PBEsol": 0.007, "PBEsol on the mesh": 0.007}, "spin_in_its_sphere_in_HSE06": {"s": -0.002, "p": -0.008, "d": 0.01}, "isotropic_a_MHz": {"HSE06": -43.8, "DD-PBE0": -37.9, "r²SCAN": -39.5, "PBEsol": -26.8, "PBEsol on the mesh": -26.9}, "axial_b_MHz": {"HSE06": -1.34, "DD-PBE0": -1.19, "r²SCAN": -1.71, "PBEsol": -0.95, "PBEsol on the mesh": -1.01}, "principal_values_in_HSE06_MHz": [-46.4, -43.4, -41.4], "axis_of_b_in_HSE06": "-0.02 0.02 1.00"}, {"nucleus": "¹³C", "count": 2, "place_Å": "1.55 -2.65 1.01", "from_the_nearest_atom_with_the_most_spin_Å": 3.07, "neighbours": "4 Si at 1.89 to 1.91 Å", "spin_on_each_atom": {"HSE06": 0.104, "DD-PBE0": 0.1, "r²SCAN": 0.097, "PBEsol": 0.083, "PBEsol on the mesh": 0.071}, "spin_in_its_sphere_in_HSE06": {"s": 0.004, "p": 0.063}, "isotropic_a_MHz": {"HSE06": 15.2, "DD-PBE0": 12.6, "r²SCAN": 21.1, "PBEsol": 8.61, "PBEsol on the mesh": 10.3}, "core's_part_of_a_in_HSE06_MHz": -13.1, "axial_b_MHz": {"HSE06": 11.5, "DD-PBE0": 11.0, "r²SCAN": 10.8, "PBEsol": 8.89, "PBEsol on the mesh": 7.18}, "principal_values_in_HSE06_MHz": [38.2, 3.78, 3.64], "axis_of_b_in_HSE06": "-0.43 0.90 0.03"}, {"nucleus": "²⁹Si", "count": 1, "place_Å": "0.05 1.86 1.69", "from_the_nearest_atom_with_the_most_spin_Å": 2.02, "neighbours": "3 C at 1.87 to 1.90 Å and 1 B at 2.02 Å", "spin_on_each_atom": {"HSE06": 0.074, "DD-PBE0": 0.066, "r²SCAN": 0.058, "PBEsol": 0.05, "PBEsol on the mesh": 0.053}, "spin_in_its_sphere_in_HSE06": {"s": 0.001, "p": 0.042, "d": 0.013}, "isotropic_a_MHz": {"HSE06": -3.25, "DD-PBE0": -3.28, "PBEsol": -8.53, "PBEsol on the mesh": -10.9}, "axial_b_MHz": {"HSE06": -16.3, "DD-PBE0": -14.3, "r²SCAN": -12.8, "PBEsol": -10.1, "PBEsol on the mesh": -10.3}, "principal_values_in_HSE06_MHz": [-35.8, 13.9, 12.1], "axis_of_b_in_HSE06": "-0.09 0.95 0.29"}, {"nucleus": "²⁹Si", "count": 1, "place_Å": "1.63 -0.87 1.68", "from_the_nearest_atom_with_the_most_spin_Å": 2.0, "neighbours": "3 C at 1.87 to 1.91 Å and 1 B at 2.00 Å", "spin_on_each_atom": {"HSE06": 0.06, "DD-PBE0": 0.054, "r²SCAN": 0.047, "PBEsol": 0.042, "PBEsol on the mesh": 0.043}, "spin_in_its_sphere_in_HSE06": {"s": 0.001, "p": 0.034, "d": 0.012}, "isotropic_a_MHz": {"HSE06": 1.86, "DD-PBE0": 1.25, "r²SCAN": 0.99, "PBEsol": -4.26, "PBEsol on the mesh": -6.23}, "axial_b_MHz": {"HSE06": -13.4, "DD-PBE0": -11.9, "r²SCAN": -10.6, "PBEsol": -8.4, "PBEsol on the mesh": -8.32}, "principal_values_in_HSE06_MHz": [-25.0, 16.2, 14.3], "axis_of_b_in_HSE06": "0.77 -0.57 0.28"}, {"nucleus": "²⁹Si", "count": 1, "place_Å": "-1.59 -0.90 1.66", "from_the_nearest_atom_with_the_most_spin_Å": 1.95, "neighbours": "3 C at 1.88 to 1.90 Å and 1 B at 1.95 Å", "spin_on_each_atom": {"HSE06": 0.001, "DD-PBE0": 0.002, "r²SCAN": 0.0, "PBEsol": 0.004, "PBEsol on the mesh": 0.006}, "spin_in_its_sphere_in_HSE06": {"s": -0.002, "p": -0.005, "d": 0.006}, "isotropic_a_MHz": {"HSE06": 19.4, "DD-PBE0": 17.0, "r²SCAN": 18.5, "PBEsol": 11.4, "PBEsol on the mesh": 11.3}, "axial_b_MHz": {"HSE06": 0.38, "DD-PBE0": 0.36, "r²SCAN": 0.5, "PBEsol": 0.34, "PBEsol on the mesh": 0.01}, "principal_values_in_HSE06_MHz": [20.2, 19.2, 18.9], "axis_of_b_in_HSE06": "0.82 0.38 -0.43"}, {"nucleus": "²⁹Si", "count": 2, "caution": "Some of these results are doubtful; see the notes after them.", "place_Å": "-1.52 4.47 1.65", "from_the_nearest_atom_with_the_most_spin_Å": 4.78, "neighbours": "4 C at 1.88 to 1.91 Å", "spin_on_each_atom": {"HSE06": 0.012, "DD-PBE0": 0.012, "r²SCAN": 0.011, "PBEsol": 0.012, "PBEsol on the mesh": 0.013}, "spin_in_its_sphere_in_HSE06": {"s": -0.001, "p": 0.007, "d": 0.006}, "isotropic_a_MHz": {"HSE06": 10.7, "DD-PBE0": 9.36, "r²SCAN": 7.58, "PBEsol": 4.89, "PBEsol on the mesh": -2.33}, "axial_b_MHz": {"HSE06": -3.48, "DD-PBE0": -3.31, "r²SCAN": -3.02, "PBEsol": -2.65, "PBEsol on the mesh": -2.04}, "principal_values_in_HSE06_MHz": [14.5, 13.9, 3.79], "axis_of_b_in_HSE06": "-0.25 0.96 0.14", "notes_on_the_results": {"caution": ["Between the one k-point and the mesh, PBEsol differs by over a third in this shell's largest hyperfine coupling, so every method is rough there."]}}, {"nucleus": "¹³C", "count": 1, "place_Å": "1.57 2.70 1.02", "from_the_nearest_atom_with_the_most_spin_Å": 3.14, "neighbours": "4 Si at 1.87 to 1.89 Å", "spin_on_each_atom": {"HSE06": 0.024, "DD-PBE0": 0.025, "r²SCAN": 0.026, "PBEsol": 0.025, "PBEsol on the mesh": 0.027}, "spin_in_its_sphere_in_HSE06": {"s": 0.001, "p": 0.015}, "isotropic_a_MHz": {"HSE06": 2.31, "DD-PBE0": 1.9, "r²SCAN": 4.32, "PBEsol": 1.51, "PBEsol on the mesh": 2.29}, "core's_part_of_a_in_HSE06_MHz": -3.15, "axial_b_MHz": {"HSE06": 2.97, "DD-PBE0": 3.0, "r²SCAN": 3.1, "PBEsol": 2.82, "PBEsol on the mesh": 2.84}, "principal_values_in_HSE06_MHz": [8.24, -0.87, -0.45], "axis_of_b_in_HSE06": "0.09 0.99 0.09"}], "agreement_between_methods": {"about": "Each is against HSE06. The overlap is 1 − Σ|s − s′|/Σ(|s| + |s′|) over all atoms, and is 1 where their spins are the same. The counts and the mean are over the shells above that have a principal value of 5 MHz or more in HSE06, and the mean is of the changes' sizes, in the principal value whose axis lies nearest to that of HSE06's largest.", "DD-PBE0": {"overlap_of_the_atoms'_spins": 0.95, "shells_with_the_same_sign_of_a": "8 of 8", "same_strongest_shell": true, "mean_change_in_the_largest_principal_value_percent": 10}, "r²SCAN": {"overlap_of_the_atoms'_spins": 0.91, "shells_with_the_same_sign_of_a": "8 of 8", "same_strongest_shell": true, "mean_change_in_the_largest_principal_value_percent": 17}, "PBEsol": {"overlap_of_the_atoms'_spins": 0.81, "shells_with_the_same_sign_of_a": "7 of 8", "same_strongest_shell": true, "mean_change_in_the_largest_principal_value_percent": 30}}, "host_crystal": {"space_group": "P6_3mc", "primitive_cell_Å": ["3.0779 0.0000 0.0000", "-1.5390 2.6655 0.0000", "0.0000 0.0000 10.0772"], "supercell_matrix": [[0, 4, 0], [2, -1, -1], [-5, -2, 0]], "nearest_image_Å": 12.3}, "run_times": ["a rough start in PBEsol or PBEsol+U, an HSE06 relaxation, and the couplings in HSE06 and then in the three other methods, and in PBEsol on a mesh, in VASP (160 atoms): 3,981 s on 16 vCPUs (AMD EPYC)."]}